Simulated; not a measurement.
{"formula": "Na2TlHoI6", "space_group": "R3", "property": "relaxed structure and formation energy", "method": {"name": "r²SCAN+rVV10", "program": "our DFT code"}, "notes": ["A learned potential took the relaxation's first steps, and DFT finished it. No distortion of lower symmetry was looked for, except any that an order of spins or orbitals brings, so the crystal may be unstable against one.", "The values with spin–orbit coupling rest on a further run, with no atom moved. All the others leave it out. In our tests on six compounds, our DFT code and VASP differed by 0.01 eV per atom on average in the coupling's effect on the formation energy.", "The hull is built from a list of measured and predicted phases of these elements, in the same method. Most of those were relaxed by a learned potential and then loosely by DFT, which in a few left the potential's cell as it was.", "A label such as Na1 counts that element's sites, in the structure's order.", "Our list of phases has no other structure of this formula, so none was compared.", "Ho is calculated as trivalent, with its 4f electrons held in the core, so their moment and levels are left out. Its PAW file is pslibrary's, regenerated with an added f projector that was set by agreement with VASP.", "Holding 4f in the core leaves false steps in formation energy from one lanthanide to the next. The energy above the hull mostly cancels these steps. A frozen 4f shell overstates the lanthanides' contraction. In our r²SCAN tests against measured cells, insulators' volumes were typically 2% too large with Pr or Nd and 1 to 2% too small with Dy to Tm, against 0.5% too large with Y, La or Lu.", "The gap in r²SCAN+rVV10 is usually too narrow, but the 4f levels that are left out, above all Pr's and Tb's, can really lie inside a wide gap, and make the real one narrower still.", "With spin–orbit coupling a gap in r²SCAN+rVV10 is usually too narrow, so it needn't be nearer the real one than the gap without.", "Its values with spin–orbit coupling are our DFT code's without it, plus the changes that VASP finds in r²SCAN, since our DFT code can't add it with our PAW files that hold 4f electrons in the core."], "structure": {"cell": {"a": 7.926, "c": 21.973}, "sites": [["Na", "3a", 0, 0, 0], ["Na", "3a", 0, 0, 0.4858], ["Tl", "3a", 0, 0, 0.1832], ["Ho", "3a", 0, 0, 0.6708], ["I", "9b", 0.0012, 0.3186, 0.7455], ["I", "9b", 0.0159, 0.6302, 0.2528]], "relaxed_in": "r²SCAN+rVV10", "before_relaxation": {"source": "a calculated one from the Alexandria database", "space_group": "R3", "cell": {"a": 8.131, "c": 22.38}, "sites": [["Na", "3a", 0, 0, 0], ["Na", "3a", 0, 0, 0.4868], ["Tl", "3a", 0, 0, 0.1872], ["Ho", "3a", 0, 0, 0.6747], ["I", "9b", 0.0076, 0.3178, 0.748], ["I", "9b", 0.025, 0.6367, 0.257]]}}, "values": {"formation_energy_eV_per_atom": -1.347, "energy_above_hull_meV_per_atom": 32, "band_gap_eV": 3.32, "gap_is_direct": false, "least_direct_gap_eV": 3.47, "density_g_per_cm3": 4.9, "volume_Å3_per_atom": 39.85, "magnetic_order_without_4f_moments": "none", "formation_energy_with_spin_orbit_eV_per_atom": -1.317, "band_gap_with_spin_orbit_eV": 3.02, "least_direct_gap_with_spin_orbit_eV": 3.15, "dimensions_of_bonding": 3, "is_polar": true, "nearest_neighbours_Å": {"Ho–I": 3.01, "Na–I": 3.13, "Tl–I": 3.36}, "neighbours": {"Na1": "6 I (3 at 3.13 and 3 at 3.21 Å) [NaI₆ octahedron, angles 82 to 94°]", "Na2": "6 I (3 at 3.16 and 3 at 3.25 Å) [NaI₆ octahedron, angles 79 to 96°]", "Tl": "6 I (3 at 3.36 and 3 at 3.54 Å) [TlI₆ octahedron, angles 83 to 101°]", "Ho": "6 I (3 at 3.01 and 3 at 3.02 Å) [HoI₆ octahedron, angles 86 to 94°]", "I1": "1 Ho at 3.01 Å, 2 Na at 3.16 and 3.21 Å and 1 Tl at 3.54 Å", "I2": "1 Ho at 3.02 Å, 2 Na at 3.13 and 3.25 Å and 1 Tl at 3.36 Å"}, "lowest_mixture_of_other_formulas": [{"formula": "HoI3", "space_group": "R-3", "share_of_atoms": 0.4, "formation_energy_eV_per_atom": -1.611, "structure_is_by_analogy": true}, {"formula": "NaI", "space_group": "Fm-3m", "share_of_atoms": 0.4, "formation_energy_eV_per_atom": -1.472, "structure_is_from": "the Materials Project"}, {"formula": "TlI", "space_group": "Cmcm", "share_of_atoms": 0.2, "formation_energy_eV_per_atom": -0.724, "structure_is_from": "the Materials Project"}], "energy_above_that_mixture_meV_per_atom": 32}, "notes_on_the_results": {"notes": ["Through its 6 I, Na1 shares a face with 1 Tl, edges with 3 Ho, and corners with 6 Na (Na–I–Na 126 to 144°) and 3 Tl. Through its 6 I, Na2 shares a face with 1 Ho, edges with 3 Tl, and corners with 6 Na (Na–I–Na 126 to 144°) and 3 Ho. Through its 6 I, Tl shares a face with 1 Na, edges with 3 Na, and corners with 3 Na and 6 Ho. Through its 6 I, Ho shares a face with 1 Na, edges with 3 Na, and corners with 3 Na and 6 Tl.", "The formation energy is relative to bcc Na, hcp Tl, hcp Ho (taken without spin, though weak 5d moments would lower that metal by about 20 meV per atom in r²SCAN with 4f frozen) and solid I₂.", "No moments survive from a start with parallel spins.", "The band gap is indirect, from a point near k = (0.25, −0.07, 0.16) to the zone-boundary point k = (0.5, 0, 0.5). At their nearest, the two edges' k-points lie 0.28 Å⁻¹ apart. The least direct gap lies at a point near k = (0.37, −0.05, 0.29). Here k is in the reciprocal axes of the conventional cell.", "In VASP's r²SCAN, the gap with spin–orbit coupling is 3.06 eV, against 3.36 eV without it. Its band edges weren't searched for again with spin–orbit coupling, so its gap with that may be too wide."], "on_the_method": {"known_error": "On compounds with a large volume per atom in our tests, it missed measured formation enthalpies by 0.06 eV per atom and volumes by 1.7% on average. Its competing phases and elements may have used any of our builds. Put on one zero, their energies agreed within 0.13 meV per atom in nine of ten, but about one magnetic run in fifty ended in another state."}}, "run_times": {"relaxation_and_ground_state": ["The learned potential PET-OMat, first guess at the structure, which DFT may not use (10 atoms): 8 s on 4 vCPUs (Intel Xeon).", "Our DFT code, r²SCAN+rVV10 single point (10 atoms, 25 k-points, spin-polarised): 13 s on 4 vCPUs (AMD EPYC).", "Our DFT code, r²SCAN+rVV10 relaxation (10 atoms, 25 k-points, 8 steps): 21 s on 4 vCPUs (AMD EPYC).", "Our DFT code, r²SCAN+rVV10 relaxation (10 atoms, 100 k-points, 2 steps): 7 s on 16 vCPUs (AMD EPYC).", "Our DFT code, r²SCAN+rVV10 single point with band energies, 3 runs (10 atoms, 3×3×3 k-mesh): from 8 s (bands at 54 k-points) to 10 s (bands at 73 k-points) on 16 vCPUs (AMD EPYC), summing to 27 s."]}}